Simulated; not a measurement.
{"formula": "ScMgIr4Ga2", "space_group": "P4/mmm", "property": "plasma frequency and Fermi velocity", "method": {"name": "r²SCAN", "program": "The DFT code and BoltzTraP2 26.3.1", "known_error": "In our tests on 28 metals, its plasma frequencies missed the measured ones by 13% in the median and were mostly too high, most of all in the magnets Fe and FeSn, at 1.7 and 2.6 times the measured."}, "notes": ["BoltzTraP2 interpolated the bands from 168 irreducible k-points. The sums over the Fermi surface are at 300 K, without spin–orbit coupling. The plasma frequency is Drude's, unscreened. All electrons are taken to have one mean free path λ, which isn't calculated. Correlations that make electrons heavier are left out."], "values": {"plasma_frequency_eV": 5.04, "rms_fermi_velocity_1e5_m_per_s": 9.22, "resistivity_times_mean_free_path_1e-16_ohm_m2": 18.2, "lowest_plasma_frequency_eV": 5.01, "highest_plasma_frequency_eV": 5.11, "resistivity_times_mean_free_path_along_best_axis_1e-16_ohm_m2": 17.1, "resistivity_times_mean_free_path_along_worst_axis_1e-16_ohm_m2": 18.7}, "structure": {"cell": {"a": 4.347, "c": 6.148}, "sites": [["Sc", "1a", 0, 0, 0], ["Mg", "1d", 0.5, 0.5, 0.5], ["Ir", "4i", 0, 0.5, 0.2555], ["Ga", "1b", 0, 0, 0.5], ["Ga", "1c", 0.5, 0.5, 0]], "relaxed_in": "r²SCAN", "starting_structure": "a calculated one from the Open Quantum Materials Database"}, "ground_state": {"method": "r²SCAN", "program": "dft", "energy_above_hull_meV_per_atom": 0, "magnetic_order": "none"}, "notes_on_the_results": {"notes": ["The plasma frequency is 5.01 eV in the ab plane and 5.11 along c, with a root mean square of 5.04. On their own k-mesh, these sums have 0.17 states per eV and atom at the Fermi level.", "The resistivity times λ is 18.7 × 10⁻¹⁶ Ω m² in the ab plane and 17.1 along c, with a harmonic mean of 18.2."]}, "run_times": {"this_property": ["r²SCAN single point with band energies, 2 runs (8 atoms, 392 k-points): 19 s (bands at 75 k-points) and 22 s (bands at 168 k-points) on 4 vCPUs (AMD EPYC).", "r²SCAN single point with band energies (8 atoms, 392 k-points, bands at 320 k-points): 11 s on 16 vCPUs (AMD EPYC).", "BoltzTraP2, band interpolation and Boltzmann transport, 2 runs (8 atoms, 5 bands): 10 s (75 irreducible k-points) and 11 s (168 irreducible k-points) on 4 vCPUs (Intel Xeon).", "Together these used 7.1 vCPU-minutes."]}}